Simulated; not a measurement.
{"step": "SiH2Cl2* → SiHCl2* + H*", "covered_by": "(Cp)*, 6 in the cell, or 4.0 a nm²", "abbreviations": {"Cp": "cyclopentadienyl, C5H5"}, "face": "CoSi₂(111)", "about": "Part of a network of reactions for the thermal atomic layer deposition of CoSi2 on itself. The slab was cut from the crystal at rev-vdW-DF2's lattice (a = 5.349 Å), and is 10.7 Å thick, with its lowest 50% of atoms held and Si outermost. In rev-vdW-DF2 it had the lowest surface energy of 18 endings of 9 low-index faces that aren't polar, each in its smallest cell, at chemical potentials midway between those of the film's equilibria with its two neighbouring solids. In rev-vdW-DF2's tests of this slab with Cl, CO and an adatom, a finer k-mesh than the energies' moved an energy of adsorption by up to 0.02 eV (1.6%), a wider cell (where the site was the same) by 0.01 eV (1.2%), and more held layers by 0.09 eV (7.5%), where the percentages are of those energies' mean size.", "method": "Plane-wave PAW DFT in our DFT code. rev-vdW-DF2 made the structures and vibrations, from starts that learned potentials proposed, and r²SCAN+rVV10, optB88-vdW and RPBE are single points on those structures. optB88-vdW is close kin to rev-vdW-DF2, so their agreement shows little. RPBE has no dispersion, so it binds large fragments too weakly, to the slab and to each other. A star marks what is adsorbed. Energies are electronic, with no zero-point energy unless they say so. PET-MAD ran with D3 dispersion. The slab is Co48Si96, with its lowest 72 atoms held, in a cell of 1.49 nm² by 30 Å, with a dipole correction. Its k-mesh is 2×2 shifted for structures and 3×3 shifted for energies, which are extrapolated from a Gaussian smearing of 0.2 eV. Each energy had a search for lower electronic states. rev-vdW-DF2's also tested for a magnet, and the other methods have spin only where it found one. In a bond or a structure the slab's atoms are marked (s) and the layer's (l), and z is from the slab's highest atom under the layer alone. Atoms count as bonded within 1.22 times the sum of their covalent radii plus 0.1 Å, and hollows of different stacking aren't told apart. Wavenumbers are with the slab held still, so by the reduced mass the stretch of a bond to one of its atoms is too low, by up to about half where that atom is much the lighter. The layer is held still too, so the stretch of a heavy atom's bond to one of its light atoms can be several times too low. The layer's copies are spectators, and whatever the equation names is added to them. Every structure has that same count, which stay whole on the slab but are arranged anew, and its energy is taken against the layer alone, as its own search arranged it, which needn't be the lowest way. What is added can squeeze the spectators into the rest of a small cell, which can cost more than on a wide face at this coverage. Only a metal atom that is added, bare or in a complex, may bond to spectators, and not if one of its ligands is their like. Any other bond to one counts as another species, and so as another step. Whether such a layer would form, or last at a process's temperature, isn't tested here. Each reactant and product is at its lowest found, in a cell of its own with the whole layer. But SiH2Cl2* was sought by landing the free molecule, so a lower form may lie behind a barrier. A path may pass through such a form, and the values still count from the given one.", "the_layer_alone_in_rev-vdW-DF2": {"copies_by_their_bonds": {"C to 1 Si": 3, "C to 1 Co; C to 1 Si (×2)": 1, "C to 1 Co; C to 1 Co and 1 Si; C to 1 Si": 1, "C to 1 Co and 1 Si (×4); C to 1 Si": 1}}, "search": "The learned potential PET-MAD began 18 scans and 40 guesses with the bonds half made, tried tops in 192 further arrangements of the spectators, and refined the lowest. DFT tried 2 of its lowest paths, and a lower one may exist. Moves between sites, of the spectators too, are taken to be faster than the step.", "known_errors": ["Against 15 barriers of small molecules on Ru, Rh, Ir and NiAl, derived from measurements (three are those of functionals that match molecular beams, one of them RPBE), the mean absolute error was 0.41 eV (46% of the mean size) in rev-vdW-DF2, 0.50 (55%) in r²SCAN+rVV10, 0.35 (39%) in optB88-vdW and 0.16 (18%) in RPBE. On average rev-vdW-DF2 put the 7 from the gas 0.56 eV (77%) too low, the 5 splittings on the surface 0.29 eV (31%) too low and the 3 recombinations 0.28 eV (22%) too high. In rev-vdW-DF2, 29 differences between them of over 0.2 eV (0.87 on average) were 58% off, and 86% had the right sign. So rev-vdW-DF2 missed our pass mark (0.2 eV and 25%, with differences under 50% off and 85% right in sign). RPBE met it. Trends between faces are barely tested. No measured case had a halogen, a precursor or a large ligand, or was on Mo or a silicide.", "That check is of clean faces. Among spectators only two values were checked, water's binding among O on Ru and CO's barrier to burning among O on Rh (with 0.44 of a layer, against the measured 0.5), and the mean absolute error was 0.18 eV (20% of the mean size) in rev-vdW-DF2, 0.33 (37%) in r²SCAN+rVV10, 0.18 (21%) in optB88-vdW and 0.27 (30%) in RPBE. These are too few for a pass.", "A lower arrangement may exist. A fragment that is no step's reactant has seldom had such a start.", "Of 161 random states and tops on covered faces, a search twice as long from another seed found one lower by over 0.1 eV for 29 (18%), by 1.12 eV at most, and only a higher one for 25. It found one for 1 of the 2 that had none.", "In 14 random cases with no spin in the narrower cells, VASP's r²SCAN+rVV10 gave the saddles' heights over their two ends within 0.008 eV of this program's on average (1.0% of their mean size), and 0.04 eV at worst."], "outcome": "The top is a saddle that was converged on DFT's forces, with a negative curvature along its mode. DFT relaxations from its two sides gave the structures before and after it. Those could stop at 0.05 eV/Å, so either may be a shelf and no true minimum.", "top_above_the_reactants_eV": {"covered": {"rev-vdW-DF2": 1.19, "r²SCAN+rVV10": 1.11, "optB88-vdW": 1.06, "RPBE": 1.77, "range": "0.71 eV, 55% of their mean size (0.13 eV without RPBE)"}, "clean": {"rev-vdW-DF2": 0.35, "r²SCAN+rVV10": 0.26, "optB88-vdW": 0.4, "RPBE": 0.36}}, "top_above_the_free_molecule_eV": {"covered": {"r²SCAN+rVV10": 0.67, "optB88-vdW": 0.48, "RPBE": 1.99, "signs": "agree"}, "clean": {"rev-vdW-DF2": -0.01, "r²SCAN+rVV10": -0.1, "optB88-vdW": -0.04, "RPBE": 0.55}}, "top_above_the_products_eV": {"covered": {"rev-vdW-DF2": 1.28, "r²SCAN+rVV10": 1.16, "optB88-vdW": 1.32, "RPBE": 1.01, "range": "0.31 eV, 26% of their mean size (0.16 eV without RPBE)"}, "clean": {"rev-vdW-DF2": 1.39, "r²SCAN+rVV10": 1.54, "optB88-vdW": 1.28, "RPBE": 1.13}}, "reaction_energy_eV": {"covered": {"r²SCAN+rVV10": -0.05, "optB88-vdW": -0.26, "RPBE": 0.75, "signs": "differ, but only by RPBE's"}, "clean": {"rev-vdW-DF2": -1.04, "r²SCAN+rVV10": -1.28, "optB88-vdW": -0.88, "RPBE": -0.76}}, "rise_of_the_top_from_the_clean_face_eV": {"r²SCAN+rVV10": 0.77, "optB88-vdW": 0.52, "RPBE": 1.44, "signs": "agree"}, "rates": {"about": "By transition-state theory, at kT/h over the highest in free energy of the top and the two sides, with no tunnelling, diffusion or count of equivalent paths. Where two fragments meet, a constant is per site, and is to be multiplied by both coverages. The adsorbate's atoms vibrate harmonically on a rigid slab, with imaginary modes and those under 50 cm⁻¹ raised to that, which understates the entropy of what is loosely bound. They leave out the layer's own vibrations and the entropy of its arrangements.", "°C": [200, 300, 400], "forward": {"rev-vdW-DF2_zero_point_change_to_the_top_eV": -0.02, "rev-vdW-DF2_prefactor_over_the_top_at_300_°C_per_s": "6.8e+10", "log10_rate_constant_per_s": {"rev-vdW-DF2": [-1.5, 0.6, 2.1], "r²SCAN+rVV10": [-0.8, 1.2, 2.7], "optB88-vdW": [-0.1, 1.8, 3.1], "RPBE": [-7.7, -4.5, -2.2], "range": [7.6, 6.3, 5.3], "range_without_RPBE": [1.4, 1.2, 1.0]}}, "backward": {"rev-vdW-DF2_zero_point_change_to_the_top_eV": 0.0, "rev-vdW-DF2_prefactor_over_the_top_at_300_°C_per_s": "5.1e+12", "log10_rate_constant_per_s": {"rev-vdW-DF2": [-0.9, 1.5, 3.1], "r²SCAN+rVV10": [0.3, 2.5, 4.0], "optB88-vdW": [-1.3, 1.1, 2.8], "RPBE": [1.9, 3.8, 5.1], "range": [3.2, 2.7, 2.3], "range_without_RPBE": [1.6, 1.4, 1.2]}}, "from_the_gas": {"about": "Of an ideal gas that is trapped at every collision, and then either leaves or takes this step, on 15 sites a nm². It assumes a free way to where the path begins, which may be a ready hole in the layer, so the real chance may be orders of magnitude lower.", "collisions_per_site_and_s_at_10_Pa": [8000.0, 7300.0, 6700.0], "log10_chance_per_collision_if_the_way_in_is_free": {"rev-vdW-DF2": [-13.2, -11.6, -10.5], "r²SCAN+rVV10": [-12.2, -10.9, -9.9], "optB88-vdW": [-10.2, -9.2, -8.5], "RPBE": [-26.3, -22.4, -19.7], "range": [16.1, 13.2, 11.2], "range_without_RPBE": [3.0, 2.4, 2.0]}}}, "in_rev-vdW-DF2": {"apart": {"SiH2Cl2*": "it lies clear of the slab", "SiHCl2*": "Si to 1 Co and 1 Si", "H*": "H to 1 Co and 1 Si"}, "along_the_path": {"before": {"eV_against_the_top_on_the_structures_mesh": -0.81, "parting_Si2–H4_Å": 1.49, "bonded": "it lies clear of the slab"}, "top": {"eV_against_the_top_on_the_structures_mesh": 0.0, "parting_Si2–H4_Å": 1.58, "bonded": "H to 1 Co"}, "after": {"eV_against_the_top_on_the_structures_mesh": -0.37, "parting_Si2–H4_Å": 2.06, "bonded": "Si to 1 Co and 1 Si; H to 1 Co and 1 Si"}}, "at_the_top": {"bonds_to_the_slab_Å": {"H4–Co(s)": [1.75]}, "own_bonds_Å": {"Cl1–Si2": 2.07, "Si2–H3": 1.47, "Si2–H4": 1.58, "Si2–Cl5": 2.08}, "bader_charge_e": -0.09, "bader_charges_e": {"Cl1": -0.73, "Si2": 2.58, "H3": -0.63, "H4": -0.58, "Cl5": -0.73}, "work_function_eV": {"the_layer_alone": 4.06, "with_it": 4.26}, "wavenumbers_cm-1": "42i 62 75 108 117 205 237 461 514 531 679 809 1014 1481 2284", "to_the_nearest_spectators_Å": ["H3–H(l) 1.88", "Cl1–H(l) 2.44", "Cl1–H(l) 2.54"], "structure_Å": "Cl1 0.00 0.00 3.66; Si2 0.41 -1.62 2.43; H3 1.84 -1.55 2.13; H4 -0.56 -1.78 1.19; Cl5 0.05 -3.19 3.74; Co(s) -0.01 -1.79 -0.48; H(l) 3.28 -0.61 2.87; H(l) -1.39 1.01 1.93; H(l) 0.51 1.99 2.17"}}, "notes": ["Some of the clean face's values are from a cell of another width.", "On the clean face, the saddle's mode hardly changes the reacting Si–H distance, so it's mainly another motion, such as a turn, a slide or an approach to the slab.", "In RPBE the reactant lies above the free molecule at this structure, so barriers and rates from that state mean little there."], "run_times": ["a search for a fragment's layers with the learned potential PET-MAD (244 atoms): 6,794 s on 16 vCPUs (AMD EPYC).", "anneals by molecular dynamics, and relaxations with a learned potential, and not DFT (204 atoms): 115 s on one shared H100.", "relaxations with a learned potential, and not DFT (204 atoms): 3 s on one shared H100.", "rev-vdW-DF2 relaxation of a slab in our DFT code, 5 runs (204 atoms): 220 to 1,039 s each on 16 vCPUs (AMD EPYC, Intel Xeon).", "rev-vdW-DF2 single point on a slab in our DFT code, with a search for lower electronic states, 2 runs (204 to 209 atoms): 369 to 435 s each on 32 vCPUs (AMD EPYC).", "a search for a fragment's poses with the learned potential PET-MAD (149 atoms): 615 s on 16 vCPUs (AMD EPYC).", "a search for a step's saddles with the learned potential PET-MAD, 2 runs (149 to 209 atoms): 3,892 to 7,989 s each on 16 vCPUs (AMD EPYC, Intel Xeon).", "a search for a fragment's poses among spectators with the learned potential PET-MAD (209 atoms): 1,246 s on 16 vCPUs (AMD EPYC).", "rev-vdW-DF2 search for a saddle and its ends in our DFT code, with the learned potential PET-MAD choosing the steps (209 atoms): 2,171 s on 16 vCPUs (Intel Xeon).", "r²SCAN+rVV10 single point on a slab in our DFT code, with a search for lower electronic states, 2 runs (204 to 209 atoms): 197 to 263 s each on 32 vCPUs (AMD EPYC).", "optB88-vdW single point on a slab in our DFT code, with a search for lower electronic states, 2 runs (204 to 209 atoms): 67 to 70 s each on 32 vCPUs (AMD EPYC).", "RPBE single point on a slab in our DFT code, with a search for lower electronic states, 2 runs (204 to 209 atoms): 57 to 59 s each on 32 vCPUs (AMD EPYC).", "rev-vdW-DF2 single point on a slab in our DFT code, with a search for lower electronic states (204 atoms): 80 s on 16 vCPUs (AMD EPYC).", "rev-vdW-DF2 force constants of an adsorbate by finite differences in our DFT code (209 atoms): 788 s on 16 vCPUs (AMD EPYC)."]}